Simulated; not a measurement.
{"formula": "NH4LiBeF4", "space_group": "Pna2_1", "property": "phonon spectrum", "method": {"name": "harmonic phonons by finite displacements in r²SCAN", "program": "The DFT code for the forces and phonopy 4.13 for the interpolation, with our own scripts for the force constants and sums", "known_error": "In our tests of r²SCAN on insulators without moments, the highest optical frequency at Γ, without any longitudinal shift, was typically 1.3% from the measured one (91 crystals) and the entropy at 298 K 1.2% (62), with nine in ten within about 6 and 4%, but one soft polar mode was 30% too low."}, "notes": ["The force constants are from frozen waves at 8 distinct wavevectors, on a superlattice that is at least 10 Å across.", "The LO–TO splitting is from Born charges and ε∞ found by perturbation theory with r²SCAN.", "The optical frequencies at Γ are without the shift of the longitudinal modes.", "The sums over the modes are given whether or not the crystal survives to each temperature, and leave out anharmonicity and thermal expansion.", "An instability between the calculated wavevectors could be missed, as could a weak one to a uniform strain.", "The Debye temperature is that of a Debye spectrum with the same mean frequency, and can lie far from the usual one, which rests on the sound waves.", "The dispersion's lines are in the reciprocal axes of the conventional cell, and run from Γ up to the wave that doubles the primitive cell. A point with * is interpolated, which is least sure for the lowest branches, and can make a real mode imaginary. At ζ = 0 the longitudinal modes have their shift for that direction. Only the lowest and the highest modes are listed, and … stands for the rest.", "Wavevectors q are in the reciprocal axes of the conventional cell.", "The remaining notes are on the crystal's structure and ground state.", "The gap in r²SCAN is typically 20 to 30% too narrow, by our tests."], "caution": "Some of these results are doubtful; see the notes after them.", "structure": {"cell": {"a": 8.693, "b": 8.954, "c": 5.108}, "sites": [["Li", "4a", 0.1906, 0.0856, 0], ["Be", "4a", 0.201, 0.9148, 0.5002], ["N", "4a", 0.0029, 0.7338, 0.0108], ["H", "4a", 0.002, 0.2321, 0.3202], ["H", "4a", 0.0103, 0.8254, 0.1298], ["H", "4a", 0.0953, 0.3245, 0.559], ["H", "4a", 0.0988, 0.6681, 0.0414], ["F", "4a", 0.0218, 0.909, 0.4978], ["F", "4a", 0.2395, 0.2698, 0.1224], ["F", "4a", 0.2421, 0.4322, 0.7123], ["F", "4a", 0.2454, 0.5529, 0.1609]], "relaxed_in": "r²SCAN", "starting_structure": "a calculated one from the Materials Cloud three-dimensional crystals database, as copied in the data set Massive Atomic Diversity"}, "values": {"has_imaginary_modes": null, "highest_frequency_cm-1": 3464, "optical_frequencies_at_gamma_cm-1": [45, 59, 60, 67, 80, 86, 99, 103, 109, 110, 111, 118, 122, 122, 123, 138, 139, 140, 145, 154, 156, 157, 160, 161, 179, 184, 188, 196, 210, 211, 211, 219, 226, 246, 246, 247, 256, 257, 263, 264, 275, 279, 281, 283, 298, 312, 315, 333, 334, 336, 340, 348, 350, 367, 368, 368, 371, 381, 392, 395, 396, 400, 416, 424, 429, 449, 459, 473, 501, 506, 509, 512, 516, 519, 532, 536, 537, 579, 597, 623, 627, 786, 786, 787, 795, 801, 810, 811, 831, 842, 843, 889, 898, 1445, 1451, 1460, 1462, 1476, 1485, 1486, 1489, 1495, 1497, 1505, 1506, 1724, 1724, 1725, 1726, 1741, 1742, 1745, 1748, 3227, 3230, 3238, 3246, 3271, 3278, 3282, 3295, 3406, 3407, 3413, 3424, 3441, 3442, 3442, 3444], "highest_longitudinal_frequency_at_gamma_cm-1": 3463, "frequencies_at_zone_boundary_cm-1": {"q = (0, 1/2, 1/2)": [36, 36, 71, 71, 84, 84, 92, 92, 94, 94, 106, 106, 111, 111, 123, 123, 126, 126, 129, 129, 148, 148, 152, 152, 161, 161, 170, 170, 184, 184, 189, 189, 210, 210, 223, 223, 233, 233, 255, 255, 265, 265, 268, 268, 279, 279, 292, 292, 311, 311, 336, 336, 342, 342, 354, 354, 361, 361, 364, 364, 380, 380, 402, 402, 407, 407, 418, 418, 446, 446, 474, 474, 509, 509, 521, 521, 534, 534, 542, 542, 609, 609, 618, 618, 784, 784, 798, 798, 810, 810, 841, 841, 855, 855, 890, 890, 1449, 1449, 1457, 1457, 1479, 1479, 1490, 1490, 1502, 1502, 1513, 1513, 1725, 1725, 1733, 1733, 1745, 1745, 1753, 1753, 3228, 3228, 3241, 3241, 3276, 3276, 3280, 3280, 3402, 3402, 3404, 3404, 3456, 3456, 3462, 3462], "q = (1/2, 0, 0)": [45, 45, 49, 49, 62, 62, 69, 69, 86, 86, 105, 105, 106, 106, 117, 117, 129, 129, 131, 131, 145, 145, 156, 156, 163, 163, 172, 172, 182, 182, 200, 200, 214, 214, 237, 237, 240, 240, 250, 250, 260, 260, 272, 272, 284, 284, 297, 297, 323, 323, 331, 331, 343, 343, 359, 359, 362, 362, 370, 370, 386, 386, 401, 401, 404, 404, 428, 428, 461, 461, 492, 492, 507, 507, 514, 514, 525, 525, 535, 535, 590, 590, 626, 626, 787, 787, 799, 799, 802, 802, 840, 840, 857, 857, 892, 892, 1452, 1452, 1466, 1466, 1481, 1481, 1488, 1488, 1496, 1496, 1506, 1506, 1726, 1726, 1729, 1729, 1740, 1740, 1742, 1742, 3234, 3234, 3237, 3237, 3274, 3274, 3311, 3311, 3407, 3407, 3419, 3419, 3441, 3441, 3443, 3443], "q = (0, 0, 1/2)": [46, 46, 70, 70, 91, 91, 91, 91, 99, 99, 103, 103, 112, 112, 112, 112, 123, 123, 134, 134, 141, 141, 154, 154, 163, 163, 167, 167, 175, 175, 198, 198, 218, 218, 220, 220, 237, 237, 242, 242, 263, 263, 279, 279, 284, 284, 286, 286, 320, 320, 326, 326, 336, 336, 355, 355, 361, 361, 375, 375, 385, 385, 401, 401, 408, 408, 416, 416, 441, 441, 470, 470, 508, 508, 515, 515, 540, 540, 544, 544, 612, 612, 613, 613, 785, 785, 794, 794, 824, 824, 837, 837, 866, 866, 875, 875, 1449, 1449, 1457, 1457, 1478, 1478, 1490, 1490, 1504, 1504, 1514, 1514, 1725, 1725, 1732, 1732, 1745, 1745, 1753, 1753, 3229, 3229, 3240, 3240, 3276, 3276, 3280, 3280, 3403, 3403, 3404, 3404, 3456, 3456, 3462, 3462], "q = (1/2, 1/2, 1/2)": [46, 46, 65, 65, 81, 81, 91, 91, 92, 92, 99, 99, 109, 109, 116, 116, 126, 126, 133, 133, 155, 155, 157, 157, 159, 159, 166, 166, 186, 186, 189, 189, 213, 213, 220, 220, 235, 235, 251, 251, 263, 263, 265, 265, 290, 290, 299, 299, 311, 311, 329, 329, 346, 346, 348, 348, 363, 363, 370, 370, 383, 383, 389, 389, 412, 412, 414, 414, 464, 464, 466, 466, 512, 512, 514, 514, 533, 533, 541, 541, 610, 610, 619, 619, 787, 787, 787, 787, 813, 813, 843, 843, 859, 859, 886, 886, 1453, 1453, 1454, 1454, 1485, 1485, 1486, 1486, 1506, 1506, 1508, 1508, 1733, 1733, 1733, 1733, 1745, 1745, 1746, 1746, 3233, 3233, 3235, 3235, 3279, 3279, 3281, 3281, 3403, 3403, 3404, 3404, 3458, 3458, 3459, 3459], "q = (0, 1/2, 0)": [48, 48, 52, 52, 58, 58, 73, 73, 92, 92, 101, 101, 108, 108, 118, 118, 125, 125, 138, 138, 144, 144, 151, 151, 159, 159, 169, 169, 188, 188, 208, 208, 221, 221, 231, 231, 236, 236, 254, 254, 261, 261, 269, 269, 281, 281, 287, 287, 312, 312, 335, 335, 341, 341, 352, 352, 363, 363, 370, 370, 390, 390, 399, 399, 416, 416, 423, 423, 451, 451, 492, 492, 510, 510, 513, 513, 525, 525, 539, 539, 610, 610, 614, 614, 788, 788, 794, 794, 806, 806, 817, 817, 870, 870, 906, 906, 1448, 1448, 1462, 1462, 1482, 1482, 1493, 1493, 1499, 1499, 1502, 1502, 1724, 1724, 1725, 1725, 1742, 1742, 1745, 1745, 3229, 3229, 3249, 3249, 3273, 3273, 3289, 3289, 3410, 3410, 3424, 3424, 3441, 3441, 3443, 3443], "q = (1/2, 1/2, 0)": [50, 50, 51, 51, 67, 67, 82, 82, 89, 89, 90, 90, 109, 109, 119, 119, 120, 120, 132, 132, 139, 139, 152, 152, 171, 171, 172, 172, 183, 183, 208, 208, 215, 215, 231, 231, 241, 241, 249, 249, 258, 258, 264, 264, 281, 281, 292, 292, 323, 323, 336, 336, 338, 338, 359, 359, 364, 364, 369, 369, 387, 387, 398, 398, 410, 410, 428, 428, 463, 463, 491, 491, 511, 511, 512, 512, 525, 525, 529, 529, 608, 608, 616, 616, 790, 790, 796, 796, 807, 807, 813, 813, 884, 884, 887, 887, 1452, 1452, 1464, 1464, 1480, 1480, 1493, 1493, 1499, 1499, 1502, 1502, 1726, 1726, 1728, 1728, 1740, 1740, 1742, 1742, 3234, 3234, 3237, 3237, 3274, 3274, 3304, 3304, 3411, 3411, 3418, 3418, 3441, 3441, 3443, 3443], "q = (1/2, 0, 1/2)": [55, 55, 55, 55, 90, 90, 90, 90, 100, 100, 100, 100, 113, 113, 113, 113, 123, 123, 123, 123, 151, 151, 151, 151, 166, 166, 166, 166, 188, 188, 188, 188, 214, 214, 214, 214, 240, 240, 240, 240, 270, 270, 270, 270, 293, 293, 293, 293, 322, 322, 322, 322, 346, 346, 346, 346, 367, 367, 367, 367, 389, 389, 389, 389, 415, 415, 415, 415, 460, 460, 460, 460, 509, 509, 509, 509, 542, 542, 542, 542, 614, 614, 614, 614, 786, 786, 786, 786, 834, 834, 834, 834, 868, 868, 868, 868, 1453, 1453, 1453, 1453, 1485, 1485, 1485, 1485, 1508, 1508, 1508, 1508, 1733, 1733, 1733, 1733, 1746, 1746, 1746, 1746, 3234, 3234, 3234, 3234, 3280, 3280, 3280, 3280, 3403, 3403, 3403, 3403, 3459, 3459, 3459, 3459]}, "dispersion_cm-1": {"(ζ, 0, 0)": {"ζ = 0": [0, 0, 0, 45, 59, 60, 67, 82, 86, 99, 103, 109, 110, 111, 118, 122, 122, "…", 3424, 3441, 3442, 3442, 3444], "ζ = 1/4*": [27, 31, 47, 49, 54, 59, 65, 78, 86, 96, 103, 104, 108, 109, 114, "…", 3423, 3441, 3441, 3442, 3444], "ζ = 1/2": [45, 45, 49, 49, 62, 62, 69, 69, 86, 86, 105, 105, 106, 106, 117, 117, 129, 129, 131, 131, 145, 145, 156, 156, 163, 163, 172, 172, 182, 182, "…", 3311, 3311, 3407, 3407, 3419, 3419, 3441, 3441, 3443, 3443]}, "(0, ζ, 0)": {"ζ = 0": [0, 0, 0, 45, 59, 62, 67, 80, 86, 99, 109, 109, 110, 111, 118, 122, 122, "…", 3424, 3441, 3442, 3442, 3444], "ζ = 1/4*": [27, 31, 44, 47, 63, 63, 64, 77, 81, 98, 103, 109, 110, 114, 116, "…", 3424, 3441, 3441, 3443, 3444], "ζ = 1/2": [48, 48, 52, 52, 58, 58, 73, 73, 92, 92, 101, 101, 108, 108, 118, 118, 125, 125, 138, 138, 144, 144, 151, 151, 159, 159, 169, 169, 188, 188, "…", 3289, 3289, 3410, 3410, 3424, 3424, 3441, 3441, 3443, 3443]}, "(0, 0, ζ)": {"ζ = 0": [0, 0, 0, 45, 60, 60, 67, 80, 86, 99, 103, 110, 111, 111, 118, 122, 122, "…", 3424, 3441, 3442, 3444, 3463], "ζ = 1/4*": [34, 44, 45, 66, 66, 77, 80, 83, 86, 104, 105, 107, 109, 113, 116, "…", 3413, 3449, 3451, 3452, 3464], "ζ = 1/2": [46, 46, 70, 70, 91, 91, 91, 91, 99, 99, 103, 103, 112, 112, 112, 112, 123, 123, 134, 134, 141, 141, 154, 154, 163, 163, 167, 167, 175, 175, "…", 3280, 3280, 3403, 3403, 3404, 3404, 3456, 3456, 3462, 3462]}}, "density_of_states": {"bin_width_cm-1": 200, "percent_of_modes": [24, 24, 13, 6, 6, 0, 0, 9, 6, 0, 0, 0, 0, 0, 0, 0, 6, 6]}, "mean_frequency_cm-1": 901, "mean_frequency_by_element_cm-1": {"Li": 458, "Be": 719, "N": 623, "H": 1746, "F": 283}, "debye_temperature_of_the_mean_frequency_K": 1729, "widest_gap_cm-1": 1474, "branch_groups": [{"branches": 68, "range_cm-1": [0, 429], "kinetic_energy_percent": {"F": 57, "H": 21, "N": 14}}, {"branches": 12, "range_cm-1": [441, 567], "kinetic_energy_percent": {"Li": 63, "F": 34}}, {"branches": 4, "range_cm-1": [579, 627], "kinetic_energy_percent": {"F": 69, "Li": 29}}, {"branches": 12, "range_cm-1": [784, 910], "kinetic_energy_percent": {"Be": 81, "F": 18}}, {"branches": 4, "range_cm-1": [1445, 1468], "kinetic_energy_percent": {"H": 87, "N": 12}}, {"branches": 8, "range_cm-1": [1476, 1515], "kinetic_energy_percent": {"H": 87, "N": 13}}, {"branches": 8, "range_cm-1": [1723, 1753], "kinetic_energy_percent": {"H": 100}}, {"branches": 4, "range_cm-1": [3227, 3253], "kinetic_energy_percent": {"H": 96}}, {"branches": 4, "range_cm-1": [3271, 3322], "kinetic_energy_percent": {"H": 92}}, {"branches": 4, "range_cm-1": [3402, 3424], "kinetic_energy_percent": {"H": 94}}, {"branches": 4, "range_cm-1": [3441, 3464], "kinetic_energy_percent": {"H": 92}}], "zero_point_energy_meV_per_atom": 167.6, "vibrational_free_energy_meV_per_atom": {"50 K": 167, "100 K": 166, "200 K": 158, "298 K": 145, "600 K": 77, "1000 K": -57}, "vibrational_entropy_J_per_K_mol_atoms": {"50 K": 1.4, "100 K": 4.5, "200 K": 10.6, "298 K": 15.7, "600 K": 27.0, "1000 K": 36.9}, "isochoric_heat_capacity_J_per_K_mol_atoms": {"50 K": 2.7, "100 K": 6.4, "200 K": 11.3, "298 K": 14.0, "600 K": 18.1, "1000 K": 20.7}, "isochoric_specific_heat_at_298_K_J_per_g_K": 1.4, "mean_on_site_force_constant_N_per_m": {"Li": 94, "Be": 307, "N": 1055, "H": 267, "F": 134}, "rms_displacement_along_one_axis_at_298_K_Å": null, "rms_displacement_along_one_axis_at_0_K_Å": null, "rms_displacement_by_axis_at_298_K_Å": null}, "ground_state": {"method": "r²SCAN", "program": "dft", "energy_above_hull_meV_per_atom": 0, "magnetic_order": "none"}, "notes_on_the_results": {"notes": ["The zone's boundary is listed only where a wave doubles the cell. The softest mode there has 85% of its kinetic energy on F. H moves furthest.", "A mode at Γ or on the zone's boundary is too soft, beside the calculation's noise, to be sure of its frequency or that it's real, so the displacements are unsettled and may be far off, and the sums at 50 to 200 K are less sure than the rest."]}, "run_times": {"this_property": ["r²SCAN single point (44 atoms, 32 k-points): 29 s on 4 vCPUs (AMD EPYC).", "r²SCAN single point, 297 runs: from 5 s (44 atoms, 32 k-points) to 42 s (88 atoms, 16 k-points) on 16 vCPUs, summing to 72 min.", "r²SCAN DFPT permittivity and Born charges with their ground state (44 atoms, 24 k-points, further k-points of its own for the field's response): 16 s on 16 vCPUs (AMD EPYC).", "phonopy, phonon spectrum and thermal properties from given force constants (44 atoms): 11 s on 4 vCPUs (AMD EPYC).", "phonopy, phonon density of states from given force constants (44 atoms): 5 s on 4 vCPUs (AMD EPYC).", "phonopy, phonon dispersion from given force constants (44 atoms): 2 s on 4 vCPUs (AMD EPYC).", "Together these used 19 vCPU-hours."]}}